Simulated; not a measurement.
{"formula": "Rb3Y3SnS8", "space_group": "R-3m", "property": "effective masses", "method": {"name": "r²SCAN+rVV10 without spin–orbit coupling or phonons, as the bare bands' conductivity masses, averaged over each edge's carriers at 300 K", "program": "The DFT code and BoltzTraP2 26.3.1", "known_error": "In our tests against HSE06 with spin–orbit coupling, r²SCAN's mean masses were 8% off for the electrons of 12 semiconductors and 13% off for the holes of nine, which were mostly too light."}, "notes": ["A carrier's mass is the harmonic mean over directions.", "The distance to the next band is the least at one k-point, among the states within 0.1 eV of the edge.", "Spin–orbit coupling on its heavy atoms can change the masses markedly.", "Spin–orbit coupling splits a degenerate valence top, and can make the holes' density-of-states mass lighter."], "caution": "The crystal's structure or ground state is in some doubt; see the notes after the results.", "structure": {"cell": {"a": 7.922, "c": 23.288}, "sites": [["Rb", "9d", 0.5, 0, 0.5], ["Y", "9e", 0.5, 0, 0], ["Sn", "3a", 0, 0, 0], ["S", "6c", 0, 0, 0.2694], ["S", "18h", 0.1583, 0.8417, 0.0623]], "relaxed_in": "r²SCAN+rVV10", "starting_structure": "a calculated one from the Alexandria database"}, "values": {"electron_mass_mₑ": 0.38, "electron_masses_by_direction_mₑ": {"in the ab plane": 0.28, "along c": 1.5}, "electron_density_of_states_mass_mₑ": 0.46, "effective_density_of_conduction_states_at_300_K_per_cm3": 7.8e+18, "conduction_bottom_at": "Γ", "distance_to_the_next_conduction_band_eV": 1.94, "hole_mass_mₑ": 1.0, "hole_masses_by_direction_mₑ": {"in the ab plane": 0.71, "along c": 7.3}, "hole_density_of_states_mass_mₑ": 2.1, "effective_density_of_valence_states_at_300_K_per_cm3": 7.9e+19, "valence_top_at": "Γ", "distance_to_the_next_valence_band_eV": 0.0}, "ground_state": {"method": "r²SCAN+rVV10", "program": "dft", "energy_above_hull_meV_per_atom": 21, "magnetic_order": "none"}, "notes_on_the_results": {"notes": ["Two bands meet at the valence top, to within 5 meV.", "The remaining notes are on the crystal's structure and ground state.", "At its size, the gap in r²SCAN+rVV10 is typically 20 to 40% too narrow, by our tests, and can be under half the real one."]}, "run_times": {"this_property": ["r²SCAN+rVV10 single point with band energies, 5 runs (15 atoms, 25 k-points): from 6 s (bands at 24 k-points) to 46 s (bands at 320 k-points) on 16 vCPUs (Intel Xeon), summing to 1.9 min.", "BoltzTraP2, band interpolation and Boltzmann transport (15 atoms, 5 bands, 187 irreducible k-points): 4 s on 4 vCPUs (AMD EPYC).", "Together these used 30 vCPU-minutes."]}}